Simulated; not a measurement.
{"subject": "Diffusion of one Ga adatom on bare NiAl(110)", "series": ["Adatoms on bare NiAl(110), in which the adatom changes", "Ga adatoms on bare faces of compounds and semiconductors, in which the substrate changes"], "substrate": "The cell has Al₃₂Ni₃₂ and one adatom, in 11.43 × 9.90 Å at 125°, and is 21.6 Å high. The slab was cut from the bulk crystal, with 4 atomic layers. The lowest 2 are held at the bulk's places. Its lattice constants are r²SCAN+rVV10's. The clean slab was relaxed in each semilocal method, also from one random shake, which found nothing lower by over 0.02 eV.", "method": {"r²SCAN+rVV10": "Plane-wave PAW in the DFT code, with a cutoff of 510 eV (the middle of a smooth one), 3 × 3 k-points centred on Γ, Gaussian smearing of 0.15 eV extrapolated to zero, and a dipole correction. Sites and saddles were run without spin, unless a test of each found a lower magnetic state. Each site and saddle is converged to 0.03 eV/Å on DFT's own forces, and each saddle's DFT curvature along its path is negative or nearly zero, unless a doubt says otherwise. Forces had an SCF tolerance of 1e-6 eV an atom, which is looser than the default. Each energy had the default, and the program's search for lower electronic states.", "rev-vdW-DF2": "Converged in the same way in the same cell, with a cutoff of 420 eV. Its points began at r²SCAN+rVV10's, and it had no search of its own for other sites or paths.", "RPBE": "Converged in the same way in the same cell, with a cutoff of 420 eV. r²SCAN+rVV10's points didn't give its barriers, so it had a search of its own, from those paths.", "search": "The learned potential PET-OMat-S v1.0.0, corrected to this case's 15 r²SCAN+rVV10 points, proposed the structures. From 5 unlike places it found 1 site and traced 2 paths between sites. Exchange with the surface's atoms isn't covered. Every energy here is DFT's, but which sites a saddle joins, and the stability of each point in other directions, rest on that corrected potential.", "left_out": "The energies have no zero-point or thermal part, and no spin–orbit coupling. The cell is neutral, and the surface has no defects but those named."}, "known_errors": ["Against 87 measured barriers on flat faces, mostly of metals, r²SCAN+rVV10's median error is 26% (0.08 eV), more often too high than too low, which misses our mark of 20%. Between cases that share an adatom or a substrate and differ by over 0.1 eV, it has the right order in 169 of 186 pairs, with a mean error of 47% of the mean difference. The measurements have errors too, and those of different laboratories sometimes differ severalfold. Only 9 of them aren't on metals (Ge(001), Si(001), TiO2(110), graphene), and there the median error is 31% (0.09 eV), or 26% in PBEsol.", "Against 26 measured adsorption energies of metal atoms, nearly all on metals, r²SCAN+rVV10's median error is 26% (0.53 eV; always guessing the measured median gives 15%), and it binds too strongly in 21. That misses our mark of 10%.", "A harder search from other starts, begun on another potential, was made for 19 random cases of this sort (4 slower ones, on the less symmetric faces above all, had not ended, and may do worse). It changed 1 of 18 barriers by over 0.03 eV (+0.12 eV), and 3 more had a value in only one of the searches. Rearranged structures are only met by chance, and it met one over 0.1 eV below the usual search's lowest in 4 of those cases. In one its lowest site was 0.1 eV (3%) lower.", "Thicker or wider slabs of this sort weren't tried with an adatom."], "meanings": "An adsorption energy is from the clean slab and the free atom, and is negative where the atom binds. A barrier for hopping is the highest saddle on the lowest route that was found from the adatom's lowest site to a copy of it, less that site's energy. A structure counts as rearranged, and not as a site, if an atom of the slab has left its place, or if the adatom lies over 2 Å below where it would touch the slab from above (by covalent radii).", "doubts": ["Some of these results are doubtful; see the notes after them."], "energies_eV": {"barrier for hopping, in the easiest direction": {"r²SCAN+rVV10": 0.144, "rev-vdW-DF2": 0.055, "RPBE": 0.034}, "barrier for hopping, in any other direction": {"r²SCAN+rVV10": 0.508, "rev-vdW-DF2": 0.417, "RPBE": 0.361}, "adsorption energy": {"r²SCAN+rVV10": -3.042, "rev-vdW-DF2": -2.773, "RPBE": -2.359}}, "agreement_between_methods": ["The barrier for hopping spans 0.110 eV among these 3 methods, or 142% of their mean size.", "The adsorption energy spans 0.683 eV among these 3 methods, or 25% of their mean size.", "They agree on the sign of each energy that more than one of them gives."], "rates_per_second": {"about": "At 25, 100, 250 and 400 °C, for crossing one copy of that saddle from the site that its barrier counts from, by transition-state theory with no tunnelling or recrossing. Every method takes r²SCAN+rVV10's prefactors, which treat the adatom alone, on a held slab, as a quantum harmonic oscillator. The prefactors haven't been checked against measurements, and an error of 0.1 eV in a barrier changes a rate 49-fold at 25 °C and 5.6-fold at 400 °C.", "hopping, in the easiest direction": {"prefactor": "5.1e12, 5.1e12, 5.1e12, 5.1e12 (from vibrations of 2.3, 2.6 and 3.9 THz at the site, and 1.0 and 4.6 THz across the saddle)", "note": "The barrier is under 3 kT from 25 °C in rev-vdW-DF2 and RPBE, and from 400 °C in r²SCAN+rVV10. The motion is then no longer by separate hops, and the rate is only a scale.", "r²SCAN+rVV10": "1.9e10, 5.8e10, 2.1e11, 4.2e11", "rev-vdW-DF2": "6.0e11, 9.2e11, 1.5e12, 2.0e12", "RPBE": "1.4e12, 1.8e12, 2.4e12, 2.8e12", "fastest_over_slowest": "72, 31, 11, 6.7"}, "hopping, in any other direction": {"prefactor": "2.3e12, 2.3e12, 2.3e12, 2.3e12 (from vibrations of 2.3, 2.6 and 3.9 THz at the site, and 3.1 and 3.2 THz across the saddle)", "r²SCAN+rVV10": "6.0e3, 3.2e5, 2.9e7, 3.6e8", "rev-vdW-DF2": "2.1e5, 5.4e6, 2.2e8, 1.7e9", "RPBE": "1.8e6, 3.1e7, 7.6e8, 4.5e9", "fastest_over_slowest": "3.1e2, 97, 26, 13"}}, "routes_in_r²SCAN+rVV10": {"barrier for hopping, in the easiest direction": "The route runs along [001]. On the corrected potential the route has 1 move, of 2.9 Å, and advances by (-2.9, 0.0) Å.", "barrier for hopping, in any other direction": "The route runs across [001]. On the corrected potential the route has 1 move, of 4.0 Å, and advances by (0.0, 4.0) Å."}, "sites_and_saddles_in_r²SCAN+rVV10": {"lowest site": {"nearest_neighbours_A": "2 Ni at 2.39, 2 Al at 2.82", "height_over_the_clean_slab's_outermost_atom_A": 1.83, "most_displaced_atom_of_the_slab": "Al, by 0.10 Å", "adatom's_Bader_charge_e": 0.13, "adatom's_Hirshfeld_moment_muB": 0.0, "change_in_the_work_function_eV": -0.14, "atoms_around_the_adatom_A": "Ga 0.00 0.00 0.00; Ni 1.42 0.00 -1.92; Ni -1.42 0.00 -1.92; Al 0.00 -2.10 -1.89; Al 0.00 2.10 -1.89; Al 0.00 0.00 -3.89; Al 2.85 -2.03 -1.82; Al 2.85 2.03 -1.82; Al -2.85 -2.03 -1.82; Al -2.85 2.03 -1.82"}, "saddle of the hop in the easiest direction": {"energy_over_the_lowest_site_eV": 0.144, "nearest_neighbours_A": "1 Ni at 2.31", "height_over_the_clean_slab's_outermost_atom_A": 2.17, "most_displaced_atom_of_the_slab": "Ni, by 0.07 Å", "adatom's_Bader_charge_e": 0.29, "adatom's_Hirshfeld_moment_muB": 0.0, "change_in_the_work_function_eV": -0.19, "adatom's_rough_share_of_the_motion_along_the_path": 0.99, "atoms_around_the_adatom_A": "Ga 0.00 0.00 0.00; Ni -0.29 0.00 -2.29; Al 1.14 2.05 -2.20; Al 1.14 -2.05 -2.20; Al -1.72 2.03 -2.18; Al -1.72 -2.04 -2.18; Ni 2.55 0.00 -2.33; Ni -3.13 0.00 -2.35"}, "saddle of the hop in another direction": {"energy_over_the_lowest_site_eV": 0.508, "nearest_neighbours_A": "2 Al at 2.59, 2 Ni at 2.80", "height_over_the_clean_slab's_outermost_atom_A": 1.93, "most_displaced_atom_of_the_slab": "Al, by 0.19 Å", "adatom's_Bader_charge_e": -0.04, "adatom's_Hirshfeld_moment_muB": 0.0, "change_in_the_work_function_eV": -0.17, "adatom's_rough_share_of_the_motion_along_the_path": 0.93, "atoms_around_the_adatom_A": "Ga 0.00 0.00 0.00; Al 1.58 0.00 -2.05; Al -1.58 0.00 -2.05; Ni 0.00 -1.93 -2.02; Ni 0.00 1.93 -2.03; Ni 0.00 0.00 -4.02; Ni 2.90 -2.04 -2.12; Ni -2.90 -2.04 -2.12; Ni 2.90 2.05 -2.12; Ni -2.90 2.05 -2.12"}}, "in_the_other_searches": {"RPBE": {"lowest site": {"nearest_neighbours_A": "2 Ni at 2.55, 2 Al at 2.98", "size_of_the_adatom's_moment_muB": 0.0}, "saddle of the easiest hop": {"nearest_neighbours_A": "1 Ni at 2.42", "size_of_the_adatom's_moment_muB": 0.0}}}, "clean_surface": {"work_function_eV": {"r²SCAN+rVV10": 4.87, "rev-vdW-DF2": 4.87, "RPBE": 4.61}, "top_layer's_d_band_centre_from_the_Fermi_level_eV": {"r²SCAN+rVV10": {"Ni": -1.64}}}, "free_atom": {"moment_muB": {"r²SCAN+rVV10": 1.0, "rev-vdW-DF2": 1.0, "RPBE": 1.0}}, "notes_on_the_results": {"doubts": ["The separate search in RPBE gave a lower barrier for hopping in the easiest direction. Its saddle isn't quite r²SCAN+rVV10's, so the difference may be a missed path's, and not the functional's.", "The separate search in RPBE gave a lower barrier for hopping in any other direction. Its saddle isn't quite r²SCAN+rVV10's, so the difference may be a missed path's, and not the functional's."]}, "run_times": ["r²SCAN+rVV10 relaxation of a clean slab (64 atoms): 407 s on 16 vCPUs (AMD EPYC).", "search for sites and paths on the learned potential PET-OMat-S v1.0.0 (65 atoms): 55 s on 8 vCPUs (Intel Xeon).", "r²SCAN+rVV10 single points that steer the search in the DFT code, 2 runs (65 atoms): 13 to 18 s each on one H100.", "search for sites and paths on the learned potential PET-OMat-S v1.0.0, corrected to the DFT points so far, 5 runs (65 atoms): 83 to 181 s each on 8 vCPUs (AMD EPYC, Intel Xeon).", "r²SCAN+rVV10 points that settle a minimum, and its search for lower states, in the DFT code, 2 runs (65 atoms): 33 to 41 s each on one H100.", "r²SCAN+rVV10 points that settle a saddle, and its search for lower states, in the DFT code, 2 runs (65 atoms): 37 to 53 s each on one H100.", "r²SCAN+rVV10 single point of a clean slab, with the search for lower states, in the DFT code (64 atoms): 502 s on 16 vCPUs (AMD EPYC).", "r²SCAN+rVV10 states of a free atom in the DFT code (1 atoms): 92 s on 8 vCPUs (AMD EPYC).", "r²SCAN+rVV10 single points for the adatom's vibrations in the DFT code, 3 runs (65 atoms): 22 to 31 s each on one H100.", "rev-vdW-DF2 relaxation of a clean slab, 2 runs (64 atoms): 36 to 160 s each on 16 vCPUs (AMD EPYC).", "rev-vdW-DF2 single point of a clean slab, with the search for lower states, in the DFT code (64 atoms): 246 s on 16 vCPUs (Intel Xeon).", "rev-vdW-DF2 states of a free atom in the DFT code (1 atoms): 117 s on 8 vCPUs (AMD EPYC).", "rev-vdW-DF2 points that settle a minimum, and its search for lower states, in the DFT code (65 atoms): 26 s on one H100.", "rev-vdW-DF2 points that settle a saddle, and its search for lower states, in the DFT code, 2 runs (65 atoms): 32 to 35 s each on one H100.", "RPBE relaxation of a clean slab, 2 runs (64 atoms): 27 to 177 s each on 16 vCPUs (AMD EPYC).", "RPBE single point of a clean slab, with the search for lower states, in the DFT code (64 atoms): 148 s on 16 vCPUs (AMD EPYC).", "RPBE states of a free atom in the DFT code (1 atoms): 42 s on 8 vCPUs (AMD EPYC).", "RPBE points that settle a minimum, and its search for lower states, in the DFT code, 2 runs (65 atoms): 23 to 50 s each on one H100.", "RPBE points that settle a saddle, and its search for lower states, in the DFT code, 3 runs (65 atoms): 37 to 95 s each on one H100.", "RPBE single points that steer the search in the DFT code (65 atoms): 13 s on one H100."]}